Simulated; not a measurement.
{"formula": "BaMnO3", "space_group": "P6_3/mmc", "property": "magnetic ground state among collinear orders", "method": {"name": "r²SCAN+U (U = 1.7 eV on Mn)", "program": "dft", "known_error": "On oxides and halides with a U in our tests, it told rightly whether a magnet has a net moment or is an antiferromagnet in 158 of 184, missed measured ordered moments by 0.3 μB on average, and gave an order to 10 of 11 that really have none."}, "notes": ["The moments are spins alone, and a site's is that within a sphere whose radius is about 0.4 of its atom's shortest bond.", "In our tests on oxides, the gap in r²SCAN with a U missed measured ones by 0.5 eV on average, and was about as often too wide as too narrow."], "caution": "Some of these results are doubtful; see the notes after them.", "values": {"magnetic_order": "antiferromagnetic", "kind_of_order_is_decided_in_this_method": true, "net_moment_μB_per_formula_unit": 0.0, "site_moments_μB": {"Mn": [2.54, -2.54]}, "list_of_orders": [{"order": "the ground state's order (spins opposed in all of the Mn–Mn pairs at 2.45 Å and 2/3 at 5.71 Å)", "energy_meV_per_magnetic_atom": -100}, {"order": "spins opposed in all of the Mn–Mn pairs at 2.45 Å and none at 5.71 Å", "energy_meV_per_magnetic_atom": -99}, {"order": "spins opposed in half of the Mn–Mn pairs at 2.45 Å and 2/3 at 5.71 Å", "energy_meV_per_magnetic_atom": -49}, {"order": "spins opposed in half of the Mn–Mn pairs at 2.45 Å and none at 5.71 Å", "energy_meV_per_magnetic_atom": -48}, {"order": "parallel spins", "energy_meV_per_magnetic_atom": 0}]}, "structure": {"cell": {"a": 5.715, "c": 4.842}, "sites": [["Ba", "2c", "1/3", "2/3", 0.25], ["Mn", "2a", 0, 0, 0], ["O", "6h", 0.8517, 0.7034, 0.25]], "relaxed_in": "r²SCAN+U (U = 1.7 eV on Mn)", "starting_structure": "a measured one from the Crystallography Open Database"}, "ground_state": {"method": "r²SCAN+U", "program": "dft", "energy_above_hull_meV_per_atom": 0}, "notes_on_the_results": {"notes": ["By their coarse meshes of k-points, the list's energies can be several meV off.", "Spins are opposed in all of the Mn–Mn pairs at 2.42 Å. The spins form alternating (102) layers, 2.2 Å apart.", "This is the lowest state found from seven collinear starts. The list's distances and energies, per Mn, are from rougher runs with fewer k-points, on the structure relaxed from parallel spins. With the two compared states relaxed and with the full k-points, this state lies 106 meV per Mn below parallel spins. The list leaves out further states, from −1.3 up."]}}